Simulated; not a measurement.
{"formula": "BaCaRu2O8", "space_group": "R-3", "property": "lattice thermal conductivity", "of": {"temperature_K": 300}, "method": {"name": "the phonons' Boltzmann equation with three-phonon, four-phonon and isotope scattering but none by spins, and wave-like tunnelling between branches, on forces from r²SCAN", "program": "The DFT code, phono3py 4.13 and FourPhonon 1.3, with our own scripts for the force constants", "known_error": "In our tests near 300 K, some in PBEsol, crystals that were too anharmonic for this method or had imaginary modes came out at 0.3 to 4 times the measured value."}, "notes": ["The crystal is taken as perfectly ordered, and any mixing of its elements on one kind of site, as in a solid solution, would usually lower the conductivity, and greatly if their masses differ widely.", "The forces are those of the antiferromagnetic state that was calculated, at 0 K. Heat that the spins carry is left out, and so is their scattering of phonons. That scattering would lower the lattice's part, above all where the spins are disordered. In our test at 300 K, MnF₂, MnO and MnTe, and NiO and Fe₂O₃ with a U, came out at 0.7 to 1.4 times their measured conductivities, but Cr₂O₃ at 3.4 times.", "An element's sites are numbered in the order in which the structure lists them.", "Wavevectors q are in the reciprocal axes of the conventional cell.", "The remaining notes are on the crystal's structure and ground state.", "r²SCAN can choose the wrong magnetic order, or give one to a crystal that really has none."], "caution": "Some of these results are doubtful; see the notes after them.", "values": {"conductivity_W_per_m_K": null}, "structure": {"cell": {"a": 5.374, "c": 22.233}, "sites": [["Ba", "3a", 0, 0, 0], ["Ca", "3b", 0, 0, 0.5], ["Ru", "6c", 0, 0, 0.2464], ["O", "6c", 0, 0, 0.3262], ["O", "18f", 0.0028, 0.3574, 0.4387]], "relaxed_in": "r²SCAN", "starting_structure": "a calculated one from the Alexandria database"}, "ground_state": {"method": "r²SCAN", "program": "dft", "energy_above_hull_meV_per_atom": 86, "magnetic_order": "antiferromagnetic"}, "notes_on_the_results": {"notes": ["The conductivity isn't settled, since at 300 K the calculated widths of its phonons are on average 11.3% of their frequencies, and we trust this perturbation theory only up to 8%. Without four-phonon scattering, whose calculated rates are unsure once they are so high, the mean width would be 7.1%. The fitted force constants give no imaginary phonon.", "The solution itself came to 0.95 W/(m K), as a mean over directions. That and the figures below may be far off, and count as no values. In our tests, crystals that were too anharmonic mostly came out at 0.4 to 0.9 times their measured conductivities, but CuI at 4 times. The force constants were fitted to the forces in 58 randomly displaced supercells, with Born charges found by perturbation theory with PBEsol+U, on the crystal as relaxed in that, with a U of 3.5 eV on Ru.", "By direction, the solution came to 0.93 W/(m K) in the plane of a and b, and 0.99 along c.", "The heat capacity is 2.12 MJ/(m³ K). In displacements as large as classical thermal motion's, the cubic forces are 18% of the harmonic ones. The strongest bonds set that figure, which says little of a loosely held atom. Over all the modes, most of which carry little heat, the phonons' widths are on average 11.3% of their frequencies, and would be 7.1% without four-phonon scattering. Four-phonon collisions make 27% of the scattering of those that carry the heat.", "Half of the heat is carried by phonons below 39 cm⁻¹, and nine tenths below 233, in a spectrum that reaches 850 and whose widest gap runs from 382 to 765. Half is carried by free paths of over 2.1 nm, in modes that hold 1.5% of the heat capacity. Half is carried by phonons that are faster than 2.0 km/s, and half by those that live longer than 1.2 ps. These medians follow whichever modes still carry the heat, so more scattering can raise them.", "By frequency, in steps of 50 cm⁻¹ from zero, the shares of the heat are 60, 15, 6, 7, 3 and 4%, with 5% above 300. By branch, counted from the lowest at each wavevector, the first 6 carry 23, 22, 19, 2, 3 and 3%, and the other 30 together 29%.", "These are the 8 modes with the largest shares of the heat on this mesh of 729 wavevectors, each with its number of equivalent wavevectors, its frequency, speed and lifetime, and their joint share: branch 2 at q = (1/9, 0, 0), ×6, 20 cm⁻¹, 2.8 km/s, 9.4 ps, 5.4%; branch 3 at q = (0, 0, 1/3), ×2, 17 cm⁻¹, 3.4 km/s, 29 ps, 4.7%; branch 3 at q = (1/9, 0, 0), ×6, 33 cm⁻¹, 4.1 km/s, 2.8 ps, 3.4%; branch 1 at q = (0, 1/9, 1/3), ×6, 21 cm⁻¹, 3.0 km/s, 5.9 ps, 3.0%; branch 1 at q = (1/9, 0, 0), ×6, 16 cm⁻¹, 2.4 km/s, 5.8 ps, 2.4%; branch 3 at q = (0, 1/9, 1/3), ×6, 35 cm⁻¹, 3.4 km/s, 3.4 ps, 2.3%; branch 1 at q = (0, 0, 1/3), ×2, 13 cm⁻¹, 2.6 km/s, 19 ps, 1.7%; branch 2 at q = (0, 0, 1/3), ×2, 13 cm⁻¹, 2.6 km/s, 19 ps, 1.7%. The modes nearest Γ also stand for the longer waves that the mesh misses, so their shares, and those of the lowest frequencies, depend on the mesh. The four-phonon rates are sampled at random, so the lifetime and share of a mode that is scattered mostly that way can be far off.", "It would be 24% higher without four-phonon scattering, the same with one isotope of each element, and the same by relaxation times. Tunnelling between modes gives 45% of it, or 0.43 W/(m K), which is left out of the shares of the heat above. Our own correction for the longest sound waves, which phono3py's mesh samples poorly, gives 6% of the conductivity. In grains of 100 nm, whose walls scatter every phonon, it is 0.90 W/(m K), or 95% as much. That includes 0.43 W/(m K) of tunnelling, which was calculated again with the walls' scattering added to the modes' widths. Of the heat in those grains, tunnelling aside, half is carried below 43 cm⁻¹ and nine tenths below 248, and the lowest three branches carry 60%. Tunnelling isn't calculated again for the mean values without four-phonon scattering and with one isotope of each element, but is held at 0.43 W/(m K).", "By the fitted force constants, the lowest optical mode at Γ is 58 cm⁻¹, moving the atoms mostly perpendicular to c, with 49% of its kinetic energy on Ba and 43% on O (30% on O1 and 13% on O2); and the lowest mode of the waves that double the cell, at q = (0, 1/2, 1), is 10 cm⁻¹, with 46% of its kinetic energy on Ba, 34% on Ru and 11% on O. Under 40 cm⁻¹ the fit can be off by tens of cm⁻¹, and can hide a weak instability. A mode can be low because its atoms are heavy, so these shares needn't show which atom is held most loosely.", "At 300 K its phonons are strongly damped. Heat then also shifts their frequencies, which is left out, and can change the value by a third or more.", "A separate calculation of its harmonic spectrum, by frozen waves, found no imaginary mode at its own wavevectors.", "The remaining notes are on the crystal's structure and ground state.", "Without a U, the gap in r²SCAN of a compound with moments on an open d shell can be several times too narrow.", "The ground state leaves out spin–orbit coupling, which is strong on Ru, and can change or remove the moments, and with them the order and any gap."]}, "run_times": {"this_property": ["Drawing of randomly displaced supercells: 2 s on 4 vCPUs (AMD EPYC).", "r²SCAN single point, 62 runs (spin-polarised): from 17 s (72 atoms, 2×2×2 k-mesh) to 4.2 min (120 atoms, 12 k-points) on 16 vCPUs, summing to 70 min.", "PBEsol+U single point, 4 runs (24 atoms, spin-polarised): from 7 s (16 k-points, light settings) to 14 s (49 k-points) on 4 vCPUs (Intel Xeon), summing to 42 s.", "PBEsol+U single point (24 atoms, 98 k-points, spin-polarised): 10 s on 16 vCPUs (Intel Xeon).", "PBEsol+U search for the lowest filling of the orbitals, 2 runs (24 atoms, 16 k-points, spin-polarised, light settings): 7 to 8 s each on 4 vCPUs (Intel Xeon).", "PBEsol+U relaxation (24 atoms, 49 k-points, spin-polarised, 7 steps): 17 s on 16 vCPUs (Intel Xeon).", "PBEsol+U single point with band energies, 3 runs (24 atoms, 98 k-points, spin-polarised): from 23 s (bands at 19 k-points) to 32 s (bands at 42 k-points) on 16 vCPUs, summing to 80 s.", "PBEsol+U DFPT permittivity and Born charges with their ground state (24 atoms, 98 k-points, further k-points of its own for the field's response, spin-polarised): 84 s on 16 vCPUs (Intel Xeon).", "phono3py and FourPhonon, phonon Boltzmann transport with three-phonon scattering and randomly sampled four-phonon processes, after a fit of force constants to given forces (12 atoms, 729 three-phonon q-points): 4.4 min on 16 vCPUs (AMD EPYC).", "Together these used 21 vCPU-hours."]}}